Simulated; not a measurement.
{"molecule": "RhCp(C2Me2)(CO)", "what": "How (2-butyne)(carbonyl)(cyclopentadienyl)rhodium ionises, takes up an electron and breaks into ions, in the gas", "formula": "C10H11ORh", "ligands": {"Cp": "cyclopentadienyl", "C2Me2": "2-butyne", "CO": "carbonyl"}, "about": "Each species is calculated as one molecule in vacuum, in its lowest form found. Molecules are chosen to fill series, and some have never been made.", "series": ["The ions of MCp(C2Me2)(CO), in the gas", "The ions of RhCp(CO)L (L neutral), in the gas", "Ions by the loss of Cp from MCp(C2Me2)(CO), in the gas", "Ions by the loss of Cp from RhCp(CO)L (L neutral), in the gas", "Ions by the loss of C2Me2 from MCp(C2Me2)(CO), in the gas", "Ions by the loss of L from RhCp(CO)L (L neutral), in the gas", "Ions by the loss of CO from MCp(C2Me2)(CO), in the gas", "Ions by the loss of CO from RhCp(CO)L (L neutral), in the gas"], "method": {"program": "PySCF 2.15.1, with density fitting. Our own code converges most of its orbitals, by direct minimisation, moves the atoms, and does some of its sums in a faster order.", "structures": "Relaxed in ωB97X-D3(BJ) and def2-TZVP (def2-SVP on C and H past 12 atoms), with core potentials beyond Kr, and with diffuse s and p functions for an anion. Differences of its forces gave the harmonic vibrations. Hirshfeld's charges and spins rest on spherical, spin-restricted Hartree–Fock atoms in their ground configurations, with fractional fillings.", "search": "A neutral's shapes, conformers and spins were searched with the learned potential OrbMol-v2, and then with DFT. Each ion was relaxed in its likely spins, first in def2-SVP, from the neutral's structure, from forms that the potential proposed and, with up to 8 atoms, from stretched and bent ones. It's the lowest form that any start reached, even if its bonds changed. Other isomers weren't searched for, and may lie lower.", "energies": "Differences of single points on those structures, with all electrons and scalar relativity (X2C), in x2c-TZVPPall with diffuse s, p and d functions (on H, x2c-TZVPall with a diffuse s). Each electronic state is the lowest found in ωB97X-D3(BJ), and the other methods start from it. Open shells are unrestricted, and so is a singlet where that was found to lower it. The main method is ωB97M-V, whose VV10 term is added after convergence, and B2GP-PLYP is a double hybrid. Each species has the spin that is lowest in ωB97M-V, unless all three other functionals put another lower. PBE0, and r²SCAN more so, tend to spread a hole or an extra electron too widely, which makes such ions too stable. An anion counts only if it holds its electron, in ωB97M-V and at its own structure, since the energy of one that doesn't depends on the basis.", "shared_terms": "Every method's value includes the same spin–orbit shift, from two-component X2C with Boettger's screening, in a split-valence basis, with 30% exact and 70% non-collinear Slater exchange, whose spin part is scaled where a transition metal's spin would otherwise change. In tests that scaling itself lowered a state by up to 0.14 eV (2% of an ionisation energy), and which states had it isn't recorded. The shift can also miss much of a degenerate level's lowering, which matters most in small radicals of heavy metals. Adiabatic values and thresholds are for 0 K, with the same unscaled zero-point energies. Vertical ones have none. An affinity is positive where the anion lies below the neutral.", "neutrals_whose_search_was_refined_in_PBE0-D3(BJ)_in_dft": ["RhCp(C2Me2)(CO)", "Cp", "RhCp(CO)", "MeC≡CMe", "RhCp(C2Me2)", "CO"]}, "checks_against_measurements": ["On 24 measured vertical ionisation energies of transition metals' compounds (d⁰ and d¹⁰ halides and oxides, metallocenes and two carbonyls), ωB97M-V is off by a mean of 0.22 eV (2.3%), which passes the limit of 5% that was set beforehand, as do its trends. It had no case like this one, so this counts as unchecked.", "On 23 measured adiabatic ionisation energies of transition metals' compounds (small oxides, carbonyls, Cp compounds and three monofluorides), ωB97M-V is off by a mean of 0.22 eV (2.9%), which passes the limit of 5% that was set beforehand, as do its trends. It had no case like this one, so this counts as unchecked.", "On 36 measured adiabatic electron affinities of transition metals' compounds (mostly oxides and carbonyls, with only two halides), ωB97M-V is off by a mean of 0.20 eV (9.8%), which passes the limit of 12% that was set beforehand, as do its trends. It had no case like this one, so this counts as unchecked.", "On 14 measured vertical detachment energies (two thirds of them of metal halides' closed-shell anions), ωB97M-V is off by a mean of 0.13 eV (2.7%), but that is too few to judge. It gave no value for 1 more. Its mean signed error is -2.0%, and its largest is 0.22 eV. Its differences between related molecules are 17% off, and 5 of the 5 that are clearly not zero have the right sign. The other methods' mean errors are PBE0-D3(BJ) 11.1% on 14, r²SCAN-D4 15.0% on 14, B2GP-PLYP-D3(BJ) 5.4% on 14, CCSD(T) 1.2% on 14.", "On 16 measured thresholds of dissociative ionisation (of halomethanes, three hydrides and three carbonyls), ωB97M-V is off by a mean of 0.25 eV (2.1%), which passes the limit of 3% that was set beforehand, as do its trends. It had no case like this one, so this counts as unchecked.", "Vertical affinities and the other thresholds have no check of their own."], "check_of_the_search": "120 of these molecules, of up to 25 atoms, were drawn at random and calculated again from other starts, with twice the search. Of 63 main-group ones, 59 kept their ionisation energies and adiabatic affinity within 0.05 eV (about 0.5% of an ionisation energy), and in 1 a value changed by over 0.2 eV or only one search found the ion. Of 57 with a transition metal, 54 kept their ionisation energies and adiabatic affinity within 0.05 eV (about 0.5% of an ionisation energy), and in none a value changed by over 0.2 eV or only one search found the ion.", "check_in_a_second_code": "Psi4 1.11 repeated ωB97M-V's single points for 56 small molecules drawn at random, from its own first guess and with no search for the electronic state. Of 99 adiabatic ionisation energies and affinities, 88 agree within 0.02 eV (about 0.2% of an ionisation energy, or 1% of an affinity), and 9 differ by over 0.1 eV. In 8 of those Psi4's total energies are the higher, as they would be if it stopped in a higher state. The median difference is 0.3 meV. ", "doubts": ["Some of these results are doubtful; see the notes after them."], "ionisation": {"vertical_ionisation_energy": {"eV": {"ωB97M-V": 7.24, "PBE0-D3(BJ)": 7.18, "r²SCAN-D4": 7.15, "B2GP-PLYP-D3(BJ)": 7.26}, "agreement": "They agree on its sign, and span 0.11 eV (2% of ωB97M-V's).", "of_which_eV": {"spin–orbit": -0.01}}, "adiabatic_ionisation_energy": {"eV": {"ωB97M-V": 6.67, "PBE0-D3(BJ)": 6.74, "r²SCAN-D4": 6.78, "B2GP-PLYP-D3(BJ)": 6.91}, "agreement": "They agree on its sign, and span 0.24 eV (4% of ωB97M-V's).", "of_which_eV": {"zero-point": 0.01, "spin–orbit": 0.0}}, "the_ion's_relaxation_from_the_neutral's_structure_in_ωB97M-V_eV": -0.59, "the_orbital_that_is_emptied_in_ωB97M-V": {"percent_on": {"C 2p": 64, "Rh 4d": 26, "O 2p": 6}, "rms_radius_Å": 2.2, "without_that_electron_it_is_a": "doublet"}}, "attachment": {"adiabatic_electron_affinity": {"the_ion_is": "rearranged", "eV": {"ωB97M-V": 0.08, "PBE0-D3(BJ)": 0.19, "r²SCAN-D4": 0.36, "B2GP-PLYP-D3(BJ)": 0.01}, "agreement": "They leave its sign open, as one is within 0.05 eV of zero, and span 0.35 eV (438% of ωB97M-V's).", "of_which_eV": {"zero-point": 0.13, "spin–orbit": 0.01}}, "anion's_vertical_detachment_energy": {"the_ion_is": "rearranged", "eV": {"ωB97M-V": 2.44, "PBE0-D3(BJ)": 2.33, "r²SCAN-D4": 2.24, "B2GP-PLYP-D3(BJ)": 2.52}, "agreement": "They agree on its sign, and span 0.28 eV (11% of ωB97M-V's).", "of_which_eV": {"spin–orbit": -0.02}}, "the_extra_electron's_orbital_in_the_relaxed_anion_in_ωB97M-V": {"percent_on": {"C 2p": 67, "Rh 4d": 28}, "rms_radius_Å": 2.2, "note": "One of the two states is a broken-symmetry singlet, which can make this orbital too local.", "without_that_electron_it_is_a": "singlet"}, "notes": ["At the neutral's structure, RhCp(C2Me2)(CO)⁻ isn't bound in these calculations, so no vertical affinity is given.", "RhCp(C2Me2)(CO)⁻ has 2 stretched or broken Rh–C bonds (3.12, 3.44 Å).", "A spectrum is unlikely to show the adiabatic value, since that form is so unlike the neutral, and a barrier may lie between them.", "In the search's def2-SVP, the lowest form with the neutral's bonds is a doublet 0.1 eV higher, which may not be a minimum."]}, "breaking": {"a_threshold_is": "The least energy that an electron has to bring, for two parts at rest in their lowest forms. An ion can appear later than that, since no barrier or rate of breaking is calculated, and attachment happens only at the molecule's resonances, which aren't calculated either. A negative threshold means that the step gives out energy. To break a bond into neutrals or an ion pair, an electron usually has to excite the molecule first, which can take several eV more than the energy given. Only the breaks that are listed were calculated, and another, such as one within a ligand or the loss of H2 or HX, may need less.", "breaks": [{"parts": [{"species": "Rh(C2Me2)(CO)", "name": "(2-butyne)(carbonyl)rhodium", "spins": {"Rh(C2Me2)(CO)": "doublet", "Rh(C2Me2)(CO)⁺": "singlet", "Rh(C2Me2)(CO)⁻": "singlet"}, "in_ωB97M-V_eV": {"adiabatic ionisation energy": 6.77, "adiabatic electron affinity": 1.43}}, {"species": "Cp", "name": "cyclopentadienyl radical", "spins": {"Cp": "doublet", "Cp⁺": "triplet", "Cp⁻": "singlet"}, "in_ωB97M-V_eV": {"adiabatic ionisation energy": 8.32, "adiabatic electron affinity": 1.78}}], "thresholds": [{"bond dissociation energy at 0 K": "RhCp(C2Me2)(CO) → Rh(C2Me2)(CO) + Cp", "eV": {"ωB97M-V": 3.36, "PBE0-D3(BJ)": 3.32, "r²SCAN-D4": 3.31, "B2GP-PLYP-D3(BJ)": 3.77}, "agreement": "They agree on its sign, and span 0.46 eV (14% of ωB97M-V's).", "of_which_eV": {"zero-point": -0.22, "spin–orbit": -0.03}}, {"dissociative ionisation": "e⁻ + RhCp(C2Me2)(CO) → Rh(C2Me2)(CO)⁺ + Cp + 2 e⁻", "eV": {"ωB97M-V": 10.14, "PBE0-D3(BJ)": 10.11, "r²SCAN-D4": 10.11, "B2GP-PLYP-D3(BJ)": 10.57}, "agreement": "They agree on its sign, and span 0.46 eV (5% of ωB97M-V's).", "of_which_eV": {"zero-point": -0.19, "spin–orbit": 0.0}, "dissociation_energy_of_RhCp(C2Me2)(CO)⁺_into_these_in_ωB97M-V_eV": 3.47}, {"dissociative ionisation": "e⁻ + RhCp(C2Me2)(CO) → Rh(C2Me2)(CO) + Cp⁺ + 2 e⁻", "eV": {"ωB97M-V": 11.68, "PBE0-D3(BJ)": 11.57, "r²SCAN-D4": 11.51, "B2GP-PLYP-D3(BJ)": 11.96}, "agreement": "They agree on its sign, and span 0.45 eV (4% of ωB97M-V's).", "of_which_eV": {"zero-point": -0.14, "spin–orbit": -0.03}, "dissociation_energy_of_RhCp(C2Me2)(CO)⁺_into_these_in_ωB97M-V_eV": 5.01}, {"dissociative attachment": "e⁻ + RhCp(C2Me2)(CO) → Rh(C2Me2)(CO)⁻ + Cp", "eV": {"ωB97M-V": 1.94, "PBE0-D3(BJ)": 1.81, "r²SCAN-D4": 1.68, "B2GP-PLYP-D3(BJ)": 1.82}, "agreement": "They agree on its sign, and span 0.26 eV (13% of ωB97M-V's).", "of_which_eV": {"zero-point": -0.23, "spin–orbit": 0.0}, "dissociation_energy_of_RhCp(C2Me2)(CO)⁻_into_these_in_ωB97M-V_eV": 2.02}, {"dissociative attachment": "e⁻ + RhCp(C2Me2)(CO) → Rh(C2Me2)(CO) + Cp⁻", "eV": {"ωB97M-V": 1.58, "PBE0-D3(BJ)": 1.59, "r²SCAN-D4": 1.63, "B2GP-PLYP-D3(BJ)": 1.94}, "agreement": "They agree on its sign, and span 0.36 eV (23% of ωB97M-V's).", "of_which_eV": {"zero-point": -0.21, "spin–orbit": -0.03}, "dissociation_energy_of_RhCp(C2Me2)(CO)⁻_into_these_in_ωB97M-V_eV": 1.66}, {"ion pair": "e⁻ + RhCp(C2Me2)(CO) → Rh(C2Me2)(CO)⁺ + Cp⁻ + e⁻", "eV": {"ωB97M-V": 8.36, "PBE0-D3(BJ)": 8.38, "r²SCAN-D4": 8.42, "B2GP-PLYP-D3(BJ)": 8.73}, "agreement": "They agree on its sign, and span 0.37 eV (4% of ωB97M-V's).", "of_which_eV": {"zero-point": -0.19, "spin–orbit": 0.0}}]}, {"parts": [{"species": "RhCp(CO)", "name": "carbonyl(cyclopentadienyl)rhodium", "spins": {"RhCp(CO)": "singlet", "RhCp(CO)⁺": "doublet", "RhCp(CO)⁻": "doublet"}, "in_ωB97M-V_eV": {"adiabatic ionisation energy": 6.74, "adiabatic electron affinity": 1.44}}, {"species": "MeC≡CMe", "name": "2-butyne", "spins": {"MeC≡CMe": "singlet", "MeC≡CMe⁺": "doublet"}, "in_ωB97M-V_eV": {"adiabatic ionisation energy": 9.22}, "notes": ["No form of MeC≡CMe⁻ was found that holds its electron and lies less than 1 eV above MeC≡CMe, in ωB97X-D3(BJ) and without zero-point energy."]}], "thresholds": [{"bond dissociation energy at 0 K": "RhCp(C2Me2)(CO) → RhCp(CO) + MeC≡CMe", "eV": {"ωB97M-V": 1.75, "PBE0-D3(BJ)": 1.94, "r²SCAN-D4": 2.07, "B2GP-PLYP-D3(BJ)": 2.07}, "agreement": "They agree on its sign, and span 0.32 eV (18% of ωB97M-V's).", "of_which_eV": {"zero-point": -0.09, "spin–orbit": -0.01}}, {"dissociative ionisation": "e⁻ + RhCp(C2Me2)(CO) → RhCp(CO)⁺ + MeC≡CMe + 2 e⁻", "eV": {"ωB97M-V": 8.49, "PBE0-D3(BJ)": 8.71, "r²SCAN-D4": 8.87, "B2GP-PLYP-D3(BJ)": 8.96}, "agreement": "They agree on its sign, and span 0.47 eV (6% of ωB97M-V's).", "of_which_eV": {"zero-point": -0.06, "spin–orbit": -0.01}, "dissociation_energy_of_RhCp(C2Me2)(CO)⁺_into_these_in_ωB97M-V_eV": 1.82}, {"dissociative ionisation": "e⁻ + RhCp(C2Me2)(CO) → RhCp(CO) + MeC≡CMe⁺ + 2 e⁻", "eV": {"ωB97M-V": 10.97, "PBE0-D3(BJ)": 11.06, "r²SCAN-D4": 11.05, "B2GP-PLYP-D3(BJ)": 11.43}, "agreement": "They agree on its sign, and span 0.46 eV (4% of ωB97M-V's).", "of_which_eV": {"zero-point": -0.2, "spin–orbit": -0.01}, "dissociation_energy_of_RhCp(C2Me2)(CO)⁺_into_these_in_ωB97M-V_eV": 4.3}, {"dissociative attachment": "e⁻ + RhCp(C2Me2)(CO) → RhCp(CO)⁻ + MeC≡CMe", "eV": {"ωB97M-V": 0.3, "PBE0-D3(BJ)": 0.44, "r²SCAN-D4": 0.42, "B2GP-PLYP-D3(BJ)": 0.43}, "agreement": "They agree on its sign, and span 0.14 eV (47% of ωB97M-V's).", "of_which_eV": {"zero-point": -0.14, "spin–orbit": -0.01}, "dissociation_energy_of_RhCp(C2Me2)(CO)⁻_into_these_in_ωB97M-V_eV": 0.38}, {"ion pair": "e⁻ + RhCp(C2Me2)(CO) → RhCp(CO)⁻ + MeC≡CMe⁺ + e⁻", "eV": {"ωB97M-V": 9.52, "PBE0-D3(BJ)": 9.55, "r²SCAN-D4": 9.4, "B2GP-PLYP-D3(BJ)": 9.79}, "agreement": "They agree on its sign, and span 0.39 eV (4% of ωB97M-V's).", "of_which_eV": {"zero-point": -0.25, "spin–orbit": -0.01}}]}, {"parts": [{"species": "RhCp(C2Me2)", "name": "(2-butyne)(cyclopentadienyl)rhodium", "spins": {"RhCp(C2Me2)": "singlet", "RhCp(C2Me2)⁺": "doublet", "RhCp(C2Me2)⁻": "doublet"}, "in_ωB97M-V_eV": {"adiabatic ionisation energy": 6.92, "adiabatic electron affinity": 0.7}}, {"species": "CO", "name": "carbon monoxide", "spins": {"CO": "singlet", "CO⁺": "doublet"}, "in_ωB97M-V_eV": {"adiabatic ionisation energy": 14.21}, "notes": ["No form of CO⁻ was found that holds its electron and lies less than 1 eV above CO, in ωB97X-D3(BJ) and without zero-point energy."]}], "thresholds": [{"bond dissociation energy at 0 K": "RhCp(C2Me2)(CO) → RhCp(C2Me2) + CO", "eV": {"ωB97M-V": 1.15, "PBE0-D3(BJ)": 1.37, "r²SCAN-D4": 1.5, "B2GP-PLYP-D3(BJ)": 1.38}, "agreement": "They agree on its sign, and span 0.35 eV (30% of ωB97M-V's).", "of_which_eV": {"zero-point": -0.1, "spin–orbit": -0.01}}, {"dissociative ionisation": "e⁻ + RhCp(C2Me2)(CO) → RhCp(C2Me2)⁺ + CO + 2 e⁻", "eV": {"ωB97M-V": 8.06, "PBE0-D3(BJ)": 8.24, "r²SCAN-D4": 8.34, "B2GP-PLYP-D3(BJ)": 8.38}, "agreement": "They agree on its sign, and span 0.32 eV (4% of ωB97M-V's).", "of_which_eV": {"zero-point": -0.1, "spin–orbit": -0.01}, "dissociation_energy_of_RhCp(C2Me2)(CO)⁺_into_these_in_ωB97M-V_eV": 1.4}, {"dissociative ionisation": "e⁻ + RhCp(C2Me2)(CO) → RhCp(C2Me2) + CO⁺ + 2 e⁻", "eV": {"ωB97M-V": 15.36, "PBE0-D3(BJ)": 15.35, "r²SCAN-D4": 15.34, "B2GP-PLYP-D3(BJ)": 15.4}, "agreement": "They agree on its sign, and span 0.06 eV (0% of ωB97M-V's).", "of_which_eV": {"zero-point": -0.09, "spin–orbit": -0.01}, "dissociation_energy_of_RhCp(C2Me2)(CO)⁺_into_these_in_ωB97M-V_eV": 8.69}, {"dissociative attachment": "e⁻ + RhCp(C2Me2)(CO) → RhCp(C2Me2)⁻ + CO", "eV": {"ωB97M-V": 0.45, "PBE0-D3(BJ)": 0.78, "r²SCAN-D4": 0.9, "B2GP-PLYP-D3(BJ)": 0.91}, "agreement": "They agree on its sign, and span 0.46 eV (102% of ωB97M-V's).", "of_which_eV": {"zero-point": -0.19, "spin–orbit": 0.0}, "dissociation_energy_of_RhCp(C2Me2)(CO)⁻_into_these_in_ωB97M-V_eV": 0.53}, {"ion pair": "e⁻ + RhCp(C2Me2)(CO) → RhCp(C2Me2)⁻ + CO⁺ + e⁻", "eV": {"ωB97M-V": 14.66, "PBE0-D3(BJ)": 14.75, "r²SCAN-D4": 14.74, "B2GP-PLYP-D3(BJ)": 14.94}, "agreement": "They agree on its sign, and span 0.28 eV (2% of ωB97M-V's).", "of_which_eV": {"zero-point": -0.19, "spin–orbit": 0.0}}]}], "notes": ["In ωB97M-V the lowest dissociative ionisation here is e⁻ + RhCp(C2Me2)(CO) → RhCp(C2Me2)⁺ + CO + 2 e⁻, at 8.06 eV. It's the lowest in the other methods too.", "In ωB97M-V the lowest dissociative attachment here is e⁻ + RhCp(C2Me2)(CO) → RhCp(CO)⁻ + MeC≡CMe, at 0.30 eV. It's the lowest in the other methods too."]}, "structures": [{"species": "RhCp(C2Me2)(CO)", "spin": "singlet", "in_ωB97X-D3(BJ)": {"parts": [{"part": "Rh", "count": 1, "Hirshfeld_charge_e": 0.28}, {"part": "Cp", "count": 1, "distances_Å": {"Rh–C": [2.203, 2.281, 2.283, 2.284, 2.287]}, "Hirshfeld_charge_e": -0.13}, {"part": "C2Me2", "count": 1, "distances_Å": {"Rh–C": [2.105, 2.106]}, "Hirshfeld_charge_e": -0.05}, {"part": "CO", "count": 1, "distances_Å": {"Rh–C": 1.836}, "Hirshfeld_charge_e": -0.1}], "angles_degrees": {"C–Rh–C2Me2": [91], "C–Rh–Cp": [137], "C2Me2–Rh–Cp": [132]}, "zero_point_energy_eV": 4.905, "atoms_Å": "Rh 0.000 0.000 0.000; C 1.158 0.433 1.824; C -0.121 -0.034 2.279; C -0.266 -1.362 1.810; C 0.946 -1.744 1.137; C 1.845 -0.653 1.179; H 1.583 1.416 2.029; H -0.850 0.539 2.850; H -1.138 -2.000 1.947; H 1.135 -2.716 0.682; H 2.856 -0.627 0.777; C 0.205 -1.682 -2.794; C -0.596 -1.044 -1.728; C -1.642 -0.682 -1.126; C -3.095 -0.545 -0.891; H 0.906 -2.417 -2.369; H 0.805 -0.928 -3.327; H -0.445 -2.193 -3.522; H -3.389 0.516 -0.908; H -3.371 -0.945 0.096; H -3.671 -1.081 -1.663; C 0.020 1.581 -0.933; O 0.018 2.557 -1.537"}}, {"species": "RhCp(C2Me2)(CO)⁺", "spin": "doublet", "⟨S²⟩_in_ωB97M-V": 0.76, "spins_relaxed": ["doublet", "quartet"], "starts_relaxed": {"by the learned potential": 32, "by DFT": 4}, "in_ωB97X-D3(BJ)": {"parts": [{"part": "Rh", "count": 1, "Hirshfeld_charge_e": 0.38, "Hirshfeld_spin": 0.59}, {"part": "Cp", "count": 1, "distances_Å": {"Rh–C": [2.19, 2.204, 2.204, 2.252, 2.256]}, "Hirshfeld_charge_e": 0.27, "Hirshfeld_spin": 0.28}, {"part": "C2Me2", "count": 1, "distances_Å": {"Rh–C": [2.195, 2.22]}, "Hirshfeld_charge_e": 0.25, "Hirshfeld_spin": 0.09}, {"part": "CO", "count": 1, "distances_Å": {"Rh–C": 1.93}, "Hirshfeld_charge_e": 0.09, "Hirshfeld_spin": 0.04}], "angles_degrees": {"C–Rh–C2Me2": [98], "C–Rh–Cp": [126], "C2Me2–Rh–Cp": [136]}, "zero_point_energy_eV": 4.914, "atoms_Å": "Rh 0.000 0.000 0.000; C 1.598 0.581 1.380; C 0.519 -0.015 2.142; C 0.396 -1.367 1.750; C 1.351 -1.595 0.699; C 2.148 -0.418 0.536; H 1.959 1.605 1.482; H -0.079 0.491 2.901; H -0.332 -2.086 2.125; H 1.514 -2.546 0.194; H 2.977 -0.289 -0.159; C 0.430 -2.211 -2.388; C -0.471 -1.223 -1.760; C -1.503 -0.567 -1.532; C -2.853 0.007 -1.705; H 0.396 -3.167 -1.844; H 1.468 -1.855 -2.430; H 0.081 -2.392 -3.416; H -2.796 1.039 -2.082; H -3.419 0.003 -0.763; H -3.397 -0.598 -2.447; C -0.931 1.691 -0.020; O -1.452 2.692 0.036"}}, {"species": "RhCp(C2Me2)(CO)⁻", "spin": "doublet", "⟨S²⟩_in_ωB97M-V": 0.77, "starts_relaxed": {"by the learned potential": 28, "by DFT": 3}, "in_ωB97X-D3(BJ)": {"parts": [{"part": "Rh", "count": 1, "Hirshfeld_charge_e": 0.26, "Hirshfeld_spin": 0.72}, {"part": "Cp", "count": 1, "distances_Å": {"Rh–C": [2.344, 2.431, 3.027, 3.125, 3.44]}, "Hirshfeld_charge_e": -0.61, "Hirshfeld_spin": 0.19}, {"part": "C2Me2", "count": 1, "distances_Å": {"Rh–C": [1.986, 2.027]}, "Hirshfeld_charge_e": -0.38, "Hirshfeld_spin": 0.12}, {"part": "CO", "count": 1, "distances_Å": {"Rh–C": 1.874}, "Hirshfeld_charge_e": -0.26, "Hirshfeld_spin": -0.02}], "angles_degrees": {"C–Rh–C2Me2": [126], "C–Rh–Cp": [124], "C2Me2–Rh–Cp": [110]}, "zero_point_energy_eV": 4.779, "atoms_Å": "Rh 0.000 0.000 0.000; C 0.762 -0.027 2.216; C -0.022 -1.047 2.840; C 0.525 -2.298 2.505; C 1.637 -2.081 1.659; C 1.804 -0.684 1.478; H 0.738 1.033 2.479; H -0.907 -0.871 3.458; H 0.108 -3.273 2.777; H 2.252 -2.857 1.193; H 2.660 -0.198 1.004; C -2.522 -0.150 -2.116; C -1.445 -0.633 -1.207; C -0.848 -1.689 -0.733; C -0.824 -3.174 -0.748; H -2.112 0.531 -2.881; H -3.277 0.424 -1.553; H -3.036 -0.983 -2.632; H -0.893 -3.558 0.283; H 0.139 -3.536 -1.146; H -1.640 -3.615 -1.351; C 0.288 1.813 -0.375; O 0.426 2.883 -0.807"}}], "notes_on_the_results": {"doubts": ["ωB97M-V lies 0.33 eV outside the other functionals' range for e⁻ + RhCp(C2Me2)(CO) → RhCp(C2Me2)⁻ + CO, so the main value is unsure. In smaller compounds of transition metals where it did so, CCSD(T) usually lay towards the others.", "The methods disagree on the spin of RhCp(CO): the triplet is lower in r²SCAN-D4, by up to 0.03 eV. The relaxed RhCp(CO) is taken as the singlet in every method.", "In ωB97M-V, RhCp(C2Me2)(CO) at the anion's structure is a mixture of spins (⟨S²⟩ is 0.28, against 0.00 for a pure singlet), and no energy is corrected for that."]}, "run_times": ["ωB97X-D3(BJ) relaxations of a neutral species, with its vibrations, and its single points in four functionals and with spin–orbit coupling, and its ions at that structure, its Hartree–Fock orbitals and its dipole in small fields, in PySCF, 2 runs (21 to 23 atoms): 1,083 to 2,712 s each on 16 vCPUs (AMD EPYC, Intel Xeon).", "search over the ions' shapes, conformers and spins, with the learned potential OrbMol-v2, 6 runs (10 to 23 atoms): 28 to 203 s each on 4 vCPUs (AMD EPYC).", "ωB97X-D3(BJ) relaxations of a cation, with its vibrations, and its single points in four functionals and with spin–orbit coupling, in PySCF, 2 runs (21 to 23 atoms): 1,307 to 2,940 s each on 16 vCPUs (AMD EPYC, Intel Xeon).", "ωB97X-D3(BJ) relaxations of an anion, with its vibrations, and its single points in four functionals and with spin–orbit coupling, in PySCF, 2 runs (21 to 23 atoms): 2,293 to 4,090 s each on 16 vCPUs (AMD EPYC, Intel Xeon).", "search over shapes, conformers and spins, with the learned potential OrbMol-v2 (13 atoms): 32 s on 4 vCPUs (AMD EPYC).", "ωB97X-D3(BJ) relaxations of a neutral species, with its vibrations, and its single points in four functionals and with spin–orbit coupling, and its ions at that structure, its Hartree–Fock orbitals and its dipole in small fields, in PySCF, 2 runs (13 atoms): 1,149 to 1,160 s each on 8 vCPUs (AMD EPYC, Intel Xeon).", "ωB97X-D3(BJ) relaxations of a cation, with its vibrations, and its single points in four functionals and with spin–orbit coupling, in PySCF, 2 runs (13 atoms): 653 to 703 s each on 8 vCPUs (AMD EPYC).", "ωB97X-D3(BJ) relaxations of an anion, with its vibrations, and its single points in four functionals and with spin–orbit coupling, in PySCF, 2 runs (13 atoms): 600 to 1,712 s each on 8 vCPUs (AMD EPYC, Intel Xeon).", "ωB97X-D3(BJ) relaxations of a neutral species, with its vibrations, and its single points in four functionals and with spin–orbit coupling, and its ions at that structure, its Hartree–Fock orbitals and its dipole in small fields, in PySCF, 3 runs (2 to 10 atoms): 21 to 519 s each on 4 vCPUs (AMD EPYC).", "ωB97X-D3(BJ) relaxations of a cation, with its vibrations, and its single points in four functionals and with spin–orbit coupling, in PySCF, 3 runs (2 to 10 atoms): 26 to 537 s each on 4 vCPUs (AMD EPYC).", "ωB97X-D3(BJ) relaxations of an anion, with its vibrations, and its single points in four functionals and with spin–orbit coupling, in PySCF (10 atoms): 441 s on 4 vCPUs (AMD EPYC).", "ωB97X-D3(BJ) relaxations of an anion, in PySCF, 2 runs (2 to 10 atoms): 14 to 78 s each on 4 vCPUs (AMD EPYC).", "a repeat of two charges' ωB97M-V single points, for the orbital between them, in PySCF (23 atoms): 611 s on 16 vCPUs (AMD EPYC)."]}